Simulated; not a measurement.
{"formula": "CePdAl3", "space_group": "I4mm", "property": "electric field gradients and quadrupole couplings", "method": {"name": "r²SCAN", "program": "our DFT code", "known_error": "In our tests on 74 crystals, none a known magnet or with a U, 83 quadrupole couplings lay typically 10% from the measured ones, but small ones can be far off, and in four salts with nearly degenerate d orbitals Fe's Mössbauer splittings were mostly 1.6 to 3 times too large."}, "notes": ["The gradients are for atoms at rest. Vzz is the tensor's principal value of largest size. A coupling is the size of eQVzz/h, for the isotope's tabulated quadrupole moment Q (Stone, IAEA, INDC(NDS)-0833, 2021). A site's number counts its element's sites in the structure's order.", "Spin–orbit coupling is left out, which can move the gradients at and beside Ce. In our tests it moved some heavy elements' by next to nothing, and Bi's in Bi₂Se₃ by over half.", "The gradient at Pd is what is left of large parts that cancel. In our repeats of gradients over 0.3 × 10²¹ V/m² that passed our other checks, our DFT code's and VASP's sizes differed by over a quarter at 3 of 36 sites of Pd and 12 of 55 of Pt.", "The gradients are those of the magnetic state, whose order, uneven filling of the orbitals or slight distortion can give a site a gradient or an asymmetry that the structure's symmetry forbids. Where it makes a site's atoms differ, the largest is given. An NQR line leaves out the hyperfine field of that order, which would split it.", "The remaining notes are on the crystal's structure and ground state.", "r²SCAN leaves the 4f electron of trivalent Ce at the Fermi level, which can make an insulator a metal. A partly filled 4f shell has several states in r²SCAN, and a calculation can end in one that is up to 0.1 eV per atom above the lowest.", "r²SCAN can give a metal moments that are too large, or that the real one lacks, and can choose the wrong order."], "caution": "Some of these results are doubtful; see the notes after them.", "values": {"sites": {"Ce": {"Vzz_1e21_V_per_m2": null}, "Pd": {"Vzz_1e21_V_per_m2": 0.39, "asymmetry": 0.27, "isotope": "105Pd", "quadrupole_coupling_size_MHz": 6.27, "highest_NQR_line_MHz": 1.85}, "Al1": {"Vzz_1e21_V_per_m2": -0.31, "asymmetry": 0.17, "Vzz_axis": "along c (towards a neighbouring Pd)", "isotope": "27Al", "quadrupole_coupling_size_MHz": 1.09, "highest_NQR_line_MHz": 0.326}, "Al2": {"Vzz_1e21_V_per_m2": 2.2, "asymmetry": 0.31, "Vzz_axis": "at right angles to c", "isotope": "27Al", "quadrupole_coupling_size_MHz": 7.79, "highest_NQR_line_MHz": 2.29}}}, "structure": {"cell": {"a": 4.311, "c": 10.708}, "sites": [["Ce", "2a", 0, 0, 0], ["Pd", "2a", 0, 0, 0.3574], ["Al", "2a", 0, 0, 0.5865], ["Al", "4b", 0, 0.5, 0.2415]], "relaxed_in": "r²SCAN", "starting_structure": "a calculated one from the Open Quantum Materials Database"}, "ground_state": {"method": "r²SCAN", "program": "our DFT code", "energy_above_hull_meV_per_atom": 0, "magnetic_order": "antiferromagnetic", "kind_of_order_is_decided_in_this_method": false}, "notes_on_the_results": {"notes": ["In 10²¹ V/m², Vzz comes out as +5.78 (asymmetry 0.08) at Ce. That isn't given as a value, since the f shell may be partly filled, and this calculation can't be relied on for which of its orbitals are filled.", "By Löwdin's projections, Al1's p orbital along the axis of Vzz holds 0.76 electrons, and the two across it 0.74 each on average; Al2's p orbital along the axis of Vzz holds 0.64 electrons, and the two across it 0.79 each on average. These counts move charge from anions to cations, so they compare only between sites with like neighbours, and to about 0.03 electron. In our tests an imbalance of under 0.2 electron followed the gradient poorly.", "At Pd, a coarser mesh of k-points may change the gradient by up to a quarter, or by 0.04 × 10²¹ V/m² where it is small.", "The remaining notes are on the crystal's structure and ground state.", "The magnetic order is undecided, since the lowest states are too close to rank with confidence."]}, "run_times": {"this_property": ["Our DFT code, r²SCAN single point with electric field gradients, 2 runs (10 atoms, spin-polarised): 3.0 min (972 k-points) and 7.3 min (2,304 k-points) on 16 vCPUs (AMD EPYC).", "Our DFT code, r²SCAN single point (10 atoms, 480 k-points, spin-polarised): 96 s on 16 vCPUs (AMD EPYC).", "Together these used 3.2 vCPU-hours."]}}